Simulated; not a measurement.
{"fragment": "N2", "formula": "N2", "covered_by": "(EtCp)*, 4 in the cell, or 2.3 a nm²", "abbreviations": {"EtCp": "ethylcyclopentadienyl, C7H9"}, "face": "Mo(110)", "about": "Part of a network of reactions for the thermal atomic layer deposition of Mo on itself. The slab was cut from the crystal at rev-vdW-DF2's lattice (a = 3.149 Å), and is 6.7 Å thick, with its lowest 50% of atoms held. In rev-vdW-DF2's tests of this slab with Cl, CO and an adatom, a finer k-mesh than the energies' moved an energy of adsorption by up to 0.03 eV (1.5%), a wider cell (where the site was the same) by 0.02 eV (0.8%), and more held layers by 0.02 eV (0.9%), where the percentages are of those energies' mean size. ", "method": "Plane-wave PAW DFT in our DFT code. rev-vdW-DF2 made the structures and vibrations, from starts that learned potentials proposed, and r²SCAN+rVV10, optB88-vdW and RPBE are single points on those structures. optB88-vdW is close kin to rev-vdW-DF2, so their agreement shows little. RPBE has no dispersion, so it binds large fragments too weakly, to the slab and to each other. A star marks what is adsorbed. Energies are electronic, with no zero-point energy unless they say so. PET-MAD ran with D3 dispersion. The slab is Mo100, with its lowest 50 atoms held, in a cell of 1.75 nm² by 25 Å, with a dipole correction. Its k-mesh is 2×2 shifted for structures and 3×3 for energies, which are extrapolated from a Gaussian smearing of 0.2 eV. Each energy had a search for lower electronic states. rev-vdW-DF2's also tested for a magnet, and the other methods have spin only where it found one. In a bond or a structure the slab's atoms are marked (s) and the layer's (l), and z is from the slab's highest atom under the layer alone. Atoms count as bonded within 1.22 times the sum of their covalent radii plus 0.1 Å, and hollows of different stacking aren't told apart. Wavenumbers are with the slab held still, so by the reduced mass the stretch of a bond to one of its atoms is too low, by up to about half where that atom is much the lighter. The layer is held still too, so the stretch of a heavy atom's bond to one of its light atoms can be several times too low. The layer's copies are spectators, and whatever the equation names is added to them. Every structure has that same count, which stay whole on the slab but are arranged anew, and its energy is taken against the layer alone, as its own search arranged it, which needn't be the lowest way. What is added can squeeze the spectators into the rest of a small cell, which can cost more than on a wide face at this coverage. Only a metal atom that is added, bare or in a complex, may bond to spectators, and not if one of its ligands is their like. Any other bond to one counts as another species, and so as another step. Whether such a layer would form, or last at a process's temperature, isn't tested here.", "the_layer_alone_in_rev-vdW-DF2": {"copies_by_their_bonds": {"C to 1 Mo; C to 2 Mo (×4)": 3, "C to 1 Mo (×2); C to 2 Mo; C to 3 Mo (×2)": 1}}, "known_errors": ["Against 9 binding energies of H, O and small molecules on Ru, Rh and Ir, derived from measurements, the mean absolute error was 0.33 eV (29% of the mean size) in rev-vdW-DF2, 0.49 (43%) in r²SCAN+rVV10, 0.33 (29%) in optB88-vdW and 0.29 (25%) in RPBE. In rev-vdW-DF2, all of them were too strong. RPBE's error is mostly that of NH₃ and two alkanes, which it binds too weakly or not at all. In rev-vdW-DF2, 7 differences between them of over 0.2 eV (0.61 on average) were 25% off, and 100% had the right sign. So rev-vdW-DF2 missed our pass mark (0.2 eV and 25%, with differences under 50% off and 85% right in sign). Trends between faces are barely tested. No measured case had a halogen, a precursor or a large ligand, or was on Mo or a compound.", "That check is of clean faces. Among spectators only two values were checked, water's binding among O on Ru and CO's barrier to burning among O on Rh (with 0.44 of a layer, against the measured 0.5), and the mean absolute error was 0.18 eV (20% of the mean size) in rev-vdW-DF2, 0.33 (37%) in r²SCAN+rVV10, 0.18 (21%) in optB88-vdW and 0.27 (30%) in RPBE. These are too few for a pass.", "A lower arrangement may exist. A fragment that is no step's reactant has seldom had such a start.", "Of 161 random states and tops on covered faces, a search twice as long from another seed found one lower by over 0.1 eV for 29 (18%), by 1.12 eV at most, and only a higher one for 25. It found one for 1 of the 2 that had none.", "In 14 random cases with no spin in the narrower cells, VASP's r²SCAN+rVV10 gave the saddles' heights over their two ends within 0.008 eV of this program's on average (1.0% of their mean size), and 0.04 eV at worst."], "search": "The learned potential PET-MAD relaxed 73 starts, and then 32 changes to the lowest. Some were set aside, as it bonded to a spectator (1 start). Another learned potential relaxed the lowest again. DFT relaxed 4 of the proposed structures.", "reaction": "N2(g) → N2*", "its_energy_eV": {"covered": {"rev-vdW-DF2": -1.37, "r²SCAN+rVV10": -1.59, "optB88-vdW": -1.23, "RPBE": -0.23, "range": "1.36 eV, 123% of their mean size (0.36 eV without RPBE)", "signs": "agree"}, "clean": {"rev-vdW-DF2": -1.61, "r²SCAN+rVV10": -1.8, "optB88-vdW": -1.5, "RPBE": -0.78}}, "rise_from_the_clean_face_eV": {"rev-vdW-DF2": 0.24, "r²SCAN+rVV10": 0.21, "optB88-vdW": 0.27, "RPBE": 0.54, "range": "0.33 eV, 105% of their mean size (0.06 eV without RPBE)", "signs": "agree"}, "in_rev-vdW-DF2": {"bonded": "N to 3 Mo (×2)", "bonded_on_the_clean_face": "N to 3 Mo (×2)", "bonds_to_the_slab_Å": {"N1–Mo(s)": [2.06, 2.18, 2.22], "N2–Mo(s)": [2.1, 2.18, 2.2]}, "own_bonds_Å": {"N1–N2": 1.33}, "bader_charge_e": -1.5, "bader_charges_e": {"N1": -0.76, "N2": -0.75}, "work_function_eV": {"the_layer_alone": 3.34, "with_it": 3.42}, "wavenumbers_cm-1": "212 297 317 322 395 1050", "to_the_nearest_spectators_Å": ["N1–H(l) 2.38", "N2–H(l) 2.66", "N2–H(l) 3.31"], "structure_Å": "N1 0.00 0.00 1.17; N2 -1.11 0.74 1.21; Mo(s) -1.53 -0.93 -0.13; Mo(s) 1.31 -0.94 -0.10; Mo(s) 0.33 1.71 -0.14; Mo(s) -2.45 1.71 -0.08; H(l) -0.15 -1.52 2.99; H(l) -2.80 0.21 3.20; H(l) 0.91 2.60 3.05"}, "notes": ["Some of the clean face's values are from a cell of another width."], "run_times": ["a search for a fragment's layers with the learned potential PET-MAD (244 atoms): 8,285 s on 16 vCPUs (AMD EPYC).", "anneals by molecular dynamics, and relaxations with a learned potential, and not DFT (164 atoms): 132 s on one shared H100.", "relaxations with a learned potential, and not DFT, 2 runs (164 to 166 atoms): 2 s each on one shared H100.", "rev-vdW-DF2 relaxation of a slab in our DFT code, 9 runs (164 to 166 atoms): 325 to 1,771 s each on 16 vCPUs (AMD EPYC, Intel Xeon).", "a run of our DFT code that needed more memory, 2 runs (164 to 166 atoms): 347 to 400 s each on 16 vCPUs (AMD EPYC).", "rev-vdW-DF2 single point on a slab in our DFT code, with a search for lower electronic states, 2 runs (164 to 166 atoms): 299 to 372 s each on 32 vCPUs (AMD EPYC).", "a search for a fragment's poses with the learned potential PET-MAD (102 atoms): 215 s on 16 vCPUs (Intel Xeon).", "a search for a fragment's poses among spectators with the learned potential PET-MAD (166 atoms): 621 s on 16 vCPUs (AMD EPYC).", "rev-vdW-DF2 single point on a slab in our DFT code, with a search for lower electronic states, 2 runs (164 atoms): 218 to 1,869 s each on 16 vCPUs (Intel Xeon).", "r²SCAN+rVV10 single point on a slab in our DFT code, with a search for lower electronic states, 2 runs (164 to 166 atoms): 327 to 633 s each on 16 vCPUs (AMD EPYC, Intel Xeon).", "optB88-vdW single point on a slab in our DFT code, with a search for lower electronic states, 2 runs (164 to 166 atoms): 138 to 235 s each on 16 vCPUs (AMD EPYC, Intel Xeon).", "RPBE single point on a slab in our DFT code, with a search for lower electronic states, 2 runs (164 to 166 atoms): 125 to 348 s each on 16 vCPUs (AMD EPYC, Intel Xeon).", "rev-vdW-DF2 force constants of an adsorbate by finite differences in our DFT code (166 atoms): 626 s on 16 vCPUs (Intel Xeon)."]}